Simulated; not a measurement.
{"material": "amorphous As₁₉Ge₉S₇₂", "family": "infrared chalcogenide glasses", "design": {"base": "S", "second": "As", "second_percent": 19, "third": "Ge", "third_percent": 9, "fourth": null, "fourth_percent": 0}, "nominal_atomic_percent": {"As": 19.0, "Ge": 9.0, "S": 72.0}, "method": "A learned potential (a NEP) cooled 6 melts of about 100 atoms (starting temperature 1200 K) at 0.7 K/ps, under 0.3 GPa, and another, PET-MAD, annealed them. r²SCAN+rVV10 then relaxed each glass's atoms and volume at 0 K. The melts were cooled under a load, which was chosen to bring six trial glasses near their measured densities. So fast a quench leaves more disorder than a real glass has, and the composition may really crystallise or unmix. VASP then calculated the cells in r²SCAN+rVV10 at one k-point, without spin. A cell counts as relaxed if no force is over 0.15 eV/Å. A learned potential proposes how the ions follow a strain or a field, and directions in which it slides are pinned. That can leave one cell's modulus a fifth too high. The moduli are Voigt's averages, an upper bound. Neighbours are counted within 0.4 Å of the sum of their covalent radii but not across four-membered rings, and their means are over the atoms. The mean bond length averages each kind of bond's median. The formation energy is from the elements' crystals and molecules, whose runs had their own cutoff and k-meshes, with no correction. The electrons' responses are plain r²SCAN's. The spectrum is of independent electrons on a finer mesh, with the empty bands raised by HSE06's shift. Tauc's line is fitted where α is 100,000 to 400,000 per cm. The index is at 1550 nm, from that spectrum alone. The index leaves out the defects' absorption, below the Tauc gap or under 0.25 eV in r²SCAN. A nearly gapless cell's index can be a fifth from the others'.", "check_against_measurements": {"summary": "Against measurements on chalcogenide films and glasses, this method's mean error, and its root-mean-square error in a change, were: density 3% low and 4% (32 cases, and 1 with no value); Young's modulus 14% low and 20% (32 cases); index 7% high and 11% (18 cases); dielectric constant κ 4% high and 24% (8 cases, and 2 with no value); Tauc gap 22% low and 29% (27 cases). Over amorphous materials of all sorts, they were 1% high and 2% for 50 bond lengths, and 1% high and 13% for 53 coordination numbers. Between like materials the Tauc gap did no better than predicting no change. There were too few cases to judge dielectric constant κ. No formation energy or thermal conductivity was compared.", "properties": {"density": {"bar": "met", "least_change_taken_as_resolved": "10%"}, "Young's modulus": {"bar": "missed, with an error in a change of 20%, against a bar of 13% and 44% for predicting no change", "least_change_taken_as_resolved": "22%"}, "refractive index": {"bar": "missed, with an error in a change of 11%, against a bar of 3.5% and 22% for predicting no change", "least_change_taken_as_resolved": "13%"}, "mean bond length": {"bar": "missed, with an error in a change of 2.7% among films, against a bar of 2% and 22% for predicting no change", "least_change_taken_as_resolved": "4%"}, "mean coordination number": {"bar": "missed, with an error in a change of 13% (15% among films), against a bar of 10% and 69% for predicting no change", "least_change_taken_as_resolved": "17%"}}, "failed": {"Tauc gap, between like materials": "an error in a change of 29%, against a bar of 9% and 24% for predicting no change"}}, "remarks": ["Tauc's line is fitted to the cells' mean r²SCAN spectrum of independent electrons, raised by that much, where α is 100,000 to 400,000 cm⁻¹."], "density_g_per_cm3": {"mean": 2.715, "standard_error": 0.006, "cells": 6}, "youngs_modulus_gpa": {"mean": 12.722, "standard_error": 1.33, "cells": 5}, "refractive_index": {"mean": 2.23, "standard_error": 0.013, "cells": 4}, "static_dielectric_constant": {"mean": 6.624, "standard_error": 0.29, "cells": 3}, "tauc_gap_ev": {"mean": 2.409, "standard_error": 0.04, "cells": 4}, "mean_coordination": {"mean": 2.367, "standard_error": 0.003, "cells": 6}, "mean_bond_length_angstrom": {"mean": 2.221, "standard_error": 0.001, "cells": 6}, "formation_energy_ev_per_atom": {"mean": -0.09, "standard_error": 0.004, "cells": 6}, "reuss_lower_bound_on_youngs_modulus_gpa": 10.404, "neighbours": {"As": {"S": {"number": 2.991, "median_distance_angstrom": 2.286}}, "Ge": {"S": {"number": 4.0, "median_distance_angstrom": 2.238}}, "S": {"As": {"number": 0.789, "median_distance_angstrom": 2.286}, "Ge": {"number": 0.5, "median_distance_angstrom": 2.238}, "S": {"number": 0.704, "median_distance_angstrom": 2.049}}}, "spectrum": {"note": "Near and below the gap it includes the defect states that so fast a quench leaves.", "photon_energy_ev": [1.4, 1.9, 2.4, 2.9, 3.4, 3.9, 4.4, 4.9, 5.4], "epsilon_2": [0.379, 0.223, 0.147, 0.851, 2.322, 4.076, 5.369, 5.972, 5.999]}, "notes_on_the_results": {"remarks": ["Cell 1 gave no response to a field. Its gap in r²SCAN is under 0.25 eV, which is too narrow for a finite field.", "Cell 3 gave no elastic constants. They came out unstable, which this method's noise can cause.", "HSE06's highest filled and lowest empty levels at Γ, which may be a defect's, lie 0.30, 2.68, 2.58, 0.98 eV apart in the cells. It puts the six levels on each side of the gap 0.66 eV further apart, on average, than r²SCAN does.", "The cells' own indices are 2.239, 2.199, 2.224, 2.259, and those cells' mean density is 2.715 g/cm³."]}, "run_times": ["melt and quench on a learned NEP in LAMMPS, and an anneal on PET-MAD-S 1.6, 6 runs (97 to 103 atoms): 1,032 to 1,153 s each on 4 vCPUs (AMD EPYC).", "r²SCAN+rVV10 relaxation in VASP, 6 runs (97 to 103 atoms): 446 to 1,029 s each on 16 vCPUs (AMD EPYC, Intel Xeon).", "r²SCAN response to a field in VASP, with no result: 94 s on 16 vCPUs (AMD EPYC).", "r²SCAN+rVV10 elastic constants in VASP, 5 runs (97 to 103 atoms): 625 to 1,144 s each on 16 vCPUs (AMD EPYC).", "HSE06 levels in VASP, 4 runs (97 to 103 atoms): 158 to 1,031 s each on 16 vCPUs (AMD EPYC, Intel Xeon).", "r²SCAN optical spectrum in VASP, 4 runs (97 to 103 atoms): 455 to 755 s each on 16 vCPUs (AMD EPYC, Intel Xeon).", "r²SCAN response to a field in VASP, 3 runs (97 to 103 atoms): 1,241 to 2,717 s each on 16 vCPUs (AMD EPYC, Intel Xeon).", "r²SCAN+rVV10 force constants in VASP, 3 runs (97 to 103 atoms): 491 to 656 s each on 16 vCPUs (AMD EPYC).", "r²SCAN+rVV10 elastic constants in VASP, with no result: 893 s on 16 vCPUs (AMD EPYC)."]}